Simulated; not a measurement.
{"formula": "CsRbAgF4", "space_group": "Cmcm", "property": "electric field gradients and quadrupole couplings", "method": {"name": "r²SCAN", "program": "dft", "known_error": "In our tests on 74 crystals, none a known magnet or with a U, 83 quadrupole couplings lay typically 10% from the measured ones, but small ones can be far off, and in four salts with nearly degenerate d orbitals Fe's Mössbauer splittings were mostly 1.6 to 3 times too large."}, "notes": ["The gradients are for atoms at rest. Vzz is the tensor's principal value of largest size. A coupling is the size of eQVzz/h, for the isotope's tabulated quadrupole moment Q (Stone, IAEA, INDC(NDS)-0833, 2021). A site's number counts its element's sites in the structure's order.", "The gradients are those of the magnetic state, whose order, uneven filling of the orbitals or slight distortion can give a site a gradient or an asymmetry that the structure's symmetry forbids. Where it makes a site's atoms differ, the largest is given. An NQR line leaves out the hyperfine field of that order, which would split it.", "The remaining notes are on the crystal's structure and ground state.", "Without a U, r²SCAN can turn an insulating oxide or halide with moments into a metal.", "r²SCAN can give a metal moments that are too large, or that the real one lacks, and can choose the wrong order."], "caution": "Some of these results are doubtful; see the notes after them.", "values": {"sites": {"Cs": {"Vzz_1e21_V_per_m2": -2.19, "asymmetry": 0.02, "isotope": "133Cs", "quadrupole_coupling_size_MHz": 0.181, "highest_NQR_line_MHz": 0.039}, "Rb": {"Vzz_1e21_V_per_m2": -1.22, "asymmetry": 0.15, "Vzz_axis": "along b (towards a neighbouring F)", "isotope": "87Rb", "quadrupole_coupling_size_MHz": 3.93, "highest_NQR_line_MHz": 1.97}, "Ag": {"Vzz_1e21_V_per_m2": 6.67, "asymmetry": 0.0}, "F1": {"Vzz_1e21_V_per_m2": 9.36, "asymmetry": 0.1}, "F2": {"Vzz_1e21_V_per_m2": 9.45, "asymmetry": 0.09}, "F3": {"Vzz_1e21_V_per_m2": 12.0, "asymmetry": 0.07}}}, "structure": {"cell": {"a": 6.307, "b": 14.043, "c": 6.315}, "sites": [["Cs", "4c", 0, 0.1029, 0.25], ["Rb", "4c", 0, 0.3872, 0.25], ["Ag", "4c", 0, 0.7458, 0.25], ["F", "4c", 0, 0.5922, 0.25], ["F", "4c", 0, 0.8976, 0.25], ["F", "8d", 0.25, 0.25, 0]], "relaxed_in": "r²SCAN", "starting_structure": "a calculated one from the Alexandria database"}, "ground_state": {"method": "r²SCAN", "program": "dft", "energy_above_hull_meV_per_atom": 13, "magnetic_order": "ferromagnetic", "kind_of_order_is_decided_in_this_method": false}, "notes_on_the_results": {"notes": ["At Cs, Ag, F1, F2 and F3, a coarser mesh of k-points may change the gradient by up to a quarter, or by 0.04 × 10²¹ V/m² where it is small.", "The remaining notes are on the crystal's structure and ground state.", "The magnetic order is undecided, since the lowest states are too close to rank with confidence."]}, "run_times": {"this_property": ["r²SCAN single point with electric field gradients, 2 runs (14 atoms, spin-polarised): 61 s (720 k-points) and 71 s (320 k-points) on 16 vCPUs (Intel Xeon)."]}}